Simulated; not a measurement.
{"material": "amorphous B₆₈Y₁₇Si₁₅ oxide", "nominal_atomic_percent": {"B": 26.41, "O": 61.17, "Si": 5.83, "Y": 6.6}, "how_its_cells_were_made": "The learned potential PET-MAD-S 1.6 cooled 6 melts of about 101 atoms (starting temperature 3000 to 3200 K) at 82 to 89 K/ps, with its pressure corrected to DFT's, to 45% of their starting temperature, and then to 300 K in a few ps. VASP, in r²SCAN+rVV10 without spin, then relaxed each glass's atoms and volume at 0 K. Springs kept the hot anions from pairing. So fast a quench leaves more disorder than a real glass has, and the composition may really crystallise or unmix.", "cell": "Number 4 of 6. One cell's values scatter about the glass's.", "atoms_in_the_cell": {"B": 27, "O": 63, "Si": 6, "Y": 7}, "structure": {"method": "A learned potential's quench, last relaxed in r²SCAN+rVV10 by our DFT code.", "cubic_cell_side_angstrom": 10.581, "positions_angstrom": {"B": [[6.83, 10.46, 3.98], [3.56, 8.58, 0.58], [7.85, 10.34, 10.57], [8.02, 2.01, 3.59], [1.82, 1.46, 2.22], [4.37, 7.05, 9.29], [3.0, 2.48, 3.99], [0.3, 0.84, 9.26], [1.59, 6.96, 0.43], [5.13, 8.64, 3.72], [6.88, 7.56, 5.1], [0.98, 9.35, 8.08], [7.26, 4.34, 3.22], [2.88, 8.94, 4.73], [9.64, 5.25, 3.88], [3.56, 5.2, 0.13], [0.14, 2.4, 0.75], [7.7, 10.46, 6.45], [9.71, 4.24, 10.2], [7.27, 3.11, 7.38], [3.95, 4.24, 5.26], [0.51, 4.94, 8.3], [9.38, 1.79, 7.19], [6.7, 1.93, 0.28], [3.53, 2.9, 9.49], [0.05, 7.31, 7.63], [9.93, 3.07, 4.94]], "O": [[3.09, 1.89, 2.72], [3.53, 3.71, 0.07], [6.64, 3.27, 0.45], [7.77, 1.17, 10.5], [8.49, 2.68, 7.8], [4.4, 7.82, 10.42], [0.15, 1.23, 10.57], [10.21, 2.57, 6.17], [6.06, 9.66, 3.26], [7.28, 9.5, 7.41], [2.29, 8.16, 0.86], [1.54, 8.96, 4.35], [2.47, 2.24, 9.07], [9.61, 8.9, 4.83], [0.13, 4.05, 9.27], [4.93, 10.34, 9.03], [9.75, 3.33, 0.66], [4.32, 5.4, 1.39], [8.77, 0.64, 6.57], [7.68, 0.73, 3.31], [0.58, 7.27, 6.22], [10.5, 1.45, 8.13], [3.93, 1.08, 6.79], [2.26, 5.82, 0.12], [7.04, 2.97, 3.35], [9.25, 2.32, 4.03], [0.78, 9.83, 6.8], [3.64, 5.51, 5.13], [9.47, 8.17, 7.73], [6.79, 10.46, 5.38], [9.29, 8.5, 2.18], [8.76, 5.19, 10.19], [10.08, 6.52, 3.74], [3.99, 9.82, 0.91], [3.13, 8.59, 6.03], [0.95, 10.18, 9.19], [6.7, 9.63, 0.27], [5.48, 1.3, 0.63], [6.09, 5.01, 2.99], [7.29, 7.23, 8.92], [5.62, 8.08, 5.06], [4.76, 2.85, 8.81], [4.03, 3.64, 6.52], [8.45, 4.93, 3.26], [7.45, 7.16, 6.27], [1.09, 2.52, 1.72], [6.37, 2.17, 6.85], [3.85, 9.26, 3.88], [2.02, 2.33, 4.83], [6.87, 4.37, 7.55], [1.2, 8.02, 8.34], [4.1, 3.35, 4.15], [0.27, 7.2, 0.4], [5.02, 7.55, 2.76], [7.61, 7.47, 3.94], [1.59, 4.67, 7.5], [1.4, 0.22, 2.27], [4.35, 5.67, 9.52], [10.32, 4.36, 4.65], [10.36, 6.07, 8.18], [4.34, 7.52, 8.04], [8.99, 9.66, 10.38], [6.71, 6.44, 0.91]], "Si": [[9.15, 7.87, 3.63], [5.24, 10.34, 10.57], [4.81, 2.36, 7.24], [0.48, 8.78, 5.56], [7.88, 7.95, 7.62], [5.58, 6.29, 2.01]], "Y": [[2.75, 6.52, 6.79], [0.36, 9.52, 0.99], [4.83, 3.22, 1.92], [6.66, 5.01, 9.54], [1.76, 2.43, 7.01], [8.59, 7.37, 0.21], [4.86, 9.59, 7.01]]}}, "density": {"method": "The volume that VASP's r²SCAN+rVV10 gave after the learned potential's quench.", "known_error": "It was 4% from the measured density (root mean square) in 45 oxide glasses and dense films.", "g_per_cm3": 2.93}, "thermal_conductivity": {"method": "Calculated by the harmonic theory of Allen and Feldman, in r²SCAN+rVV10 without spin, by our plane-wave PAW DFT code. That relaxed the cell's atoms again at its volume, to 0.003 eV/Å, and found its force constants by perturbation theory, at 500 eV and Γ. They were interpolated to 4×4×4 wavevectors, with the long-ranged forces of the Born charges. A mode's diffusivity sums its couplings to the others by the heat flux, and we gave that sum's delta function a Gaussian's standard deviation of 1.7 meV, which is four spacings of the lower half of the modes. The modes have Bose–Einstein statistics, and the structure is frozen at every temperature. Anharmonicity, the long free paths of sound waves, any electrons' heat and a film's interfaces are left out.", "known_error": "It usually reads low, and it failed its check on films. For about 55 bulk oxide glasses at room temperature, it gave a median 0.8 of the measured value, and 0.65 to 1.1 for eight in ten. About a quarter of those were measured as diffusivities, which we multiplied by our own heat capacities. For 19 oxide and nitride films the median was 0.8 too, but that range was 0.5 to 1.6, and it predicted the changes between one laboratory's films no better than assuming none. In–Zn and In–Ga–Zn oxides read 0.45 to 0.75, and no oxide of Hf or Zr could be checked. Other temperatures are nearly unchecked, and the cold values can be much lower still, as Si₃N₄'s was at 100 K.", "at_300_k_w_per_m_k": 0.628, "along_x_y_and_z_at_300_k_w_per_m_k": [0.632, 0.696, 0.557], "by_temperature_w_per_m_k": {"100 K": 0.326, "150 K": 0.436, "200 K": 0.516, "250 K": 0.578, "300 K": 0.628, "400 K": 0.705, "500 K": 0.76, "600 K": 0.799}}, "dielectric_response": {"method": "Perturbation theory in r²SCAN+rVV10 by our DFT code, on a shifted 2×2×2 mesh, with the ions' part from the harmonic modes at Γ. One soft mode can dominate that part in a cell.", "known_error": "These weren't themselves checked against measurements. In 356 oxide cells both constants were a median 2% above those of a method in VASP, whose static constant erred by about 25% against measured oxides. That one was 1.6 to 1.8 times too high for five of nine films with much La or Zr, and only 0.4 to 0.6 of the four highest measured constants, those of Nb₂O₅, SrTa₂O₆, LaLuO₃ and a bismuth borate.", "electronic_dielectric_constant": 2.66, "static_dielectric_constant": 6.17, "mean_born_charges_e": {"B": 2.3, "O": -1.71, "Si": 3.28, "Y": 3.66}}, "run_times": ["r²SCAN+rVV10 relaxation, perturbation theory with a field and Allen–Feldman sums in our DFT code (103 atoms): 372 s on 16 vCPUs (AMD EPYC)."]}